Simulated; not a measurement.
{"formula": "SrLaMnTiO6", "space_group": "P1", "property": "electric field gradients and quadrupole couplings", "method": {"name": "r²SCAN+U (U = 1.7 eV on Mn and 1.4 eV on Ti)", "program": "dft", "known_error": "In our tests on 74 crystals, none a known magnet or with a U, 83 quadrupole couplings lay typically 10% from the measured ones, but small ones can be far off, and in four salts with nearly degenerate d orbitals Fe's Mössbauer splittings were mostly 1.6 to 3 times too large."}, "notes": ["The gradients are for atoms at rest. Vzz is the tensor's principal value of largest size. A coupling is the size of eQVzz/h, for the isotope's tabulated quadrupole moment Q (Stone, IAEA, INDC(NDS)-0833, 2021). A site's number counts its element's sites in the structure's order.", "The gradients are those of the magnetic state, whose order, uneven filling of the orbitals or slight distortion can give a site a gradient or an asymmetry that the structure's symmetry forbids. Where it makes a site's atoms differ, the largest is given. An NQR line leaves out the hyperfine field of that order, which would split it.", "The remaining notes are on the crystal's structure and ground state.", "In our tests on oxides, the gap in r²SCAN with a U missed measured ones by 0.5 eV on average, and was about as often too wide as too narrow.", "r²SCAN+U can choose the wrong magnetic order, or give one to a crystal that really has none."], "caution": "Some of these results are doubtful; see the notes after them.", "values": {"sites": {"Sr1": {"Vzz_1e21_V_per_m2": 4.27, "asymmetry": 0.91, "isotope": "87Sr", "quadrupole_coupling_size_MHz": 31.5, "highest_NQR_line_MHz": 4.87}, "Sr2": {"Vzz_1e21_V_per_m2": -3.88, "asymmetry": 0.25, "isotope": "87Sr", "quadrupole_coupling_size_MHz": 28.6, "highest_NQR_line_MHz": 4.75}, "La1": {"Vzz_1e21_V_per_m2": 10.2, "asymmetry": 0.57, "isotope": "139La", "quadrupole_coupling_size_MHz": 50.9, "highest_NQR_line_MHz": 10.5}, "La2": {"Vzz_1e21_V_per_m2": -8.82, "asymmetry": 0.37, "isotope": "139La", "quadrupole_coupling_size_MHz": 43.9, "highest_NQR_line_MHz": 9.28}, "Mn1": {"Vzz_1e21_V_per_m2": -4.04, "asymmetry": 0.33, "Vzz_axis": "at 90° to its shortest bond (to O)", "isotope": "55Mn", "quadrupole_coupling_size_MHz": 32.2, "highest_NQR_line_MHz": 9.47}, "Mn2": {"Vzz_1e21_V_per_m2": -3.98, "asymmetry": 0.37, "Vzz_axis": "at 88° to its shortest bond (to O)", "isotope": "55Mn", "quadrupole_coupling_size_MHz": 31.7, "highest_NQR_line_MHz": 9.28}, "Ti1": {"Vzz_1e21_V_per_m2": 1.37, "asymmetry": 0.88, "isotope": "49Ti", "quadrupole_coupling_size_MHz": 8.2, "highest_NQR_line_MHz": 1.61}, "Ti2": {"Vzz_1e21_V_per_m2": 1.25, "asymmetry": 0.45, "isotope": "49Ti", "quadrupole_coupling_size_MHz": 7.44, "highest_NQR_line_MHz": 1.56}, "O1": {"Vzz_1e21_V_per_m2": -1.81, "asymmetry": 0.48, "isotope": "17O", "quadrupole_coupling_size_MHz": 1.12, "highest_NQR_line_MHz": 0.323}, "O2": {"Vzz_1e21_V_per_m2": -2.41, "asymmetry": 0.28, "isotope": "17O", "quadrupole_coupling_size_MHz": 1.49, "highest_NQR_line_MHz": 0.441}, "O3": {"Vzz_1e21_V_per_m2": -1.7, "asymmetry": 0.69, "isotope": "17O", "quadrupole_coupling_size_MHz": 1.05, "highest_NQR_line_MHz": 0.293}, "O4": {"Vzz_1e21_V_per_m2": 1.83, "asymmetry": 0.45, "isotope": "17O", "quadrupole_coupling_size_MHz": 1.13, "highest_NQR_line_MHz": 0.328}, "O5": {"Vzz_1e21_V_per_m2": 4.72, "asymmetry": 0.32, "isotope": "17O", "quadrupole_coupling_size_MHz": 2.92, "highest_NQR_line_MHz": 0.86}, "O6": {"Vzz_1e21_V_per_m2": 4.37, "asymmetry": 0.33, "isotope": "17O", "quadrupole_coupling_size_MHz": 2.7, "highest_NQR_line_MHz": 0.794}, "O7": {"Vzz_1e21_V_per_m2": 4.96, "asymmetry": 0.7, "isotope": "17O", "quadrupole_coupling_size_MHz": 3.07, "highest_NQR_line_MHz": 0.853}, "O8": {"Vzz_1e21_V_per_m2": 5.11, "asymmetry": 0.35, "isotope": "17O", "quadrupole_coupling_size_MHz": 3.16, "highest_NQR_line_MHz": 0.928}, "O9": {"Vzz_1e21_V_per_m2": 4.92, "asymmetry": 0.44, "isotope": "17O", "quadrupole_coupling_size_MHz": 3.05, "highest_NQR_line_MHz": 0.883}, "O10": {"Vzz_1e21_V_per_m2": 4.87, "asymmetry": 0.36, "isotope": "17O", "quadrupole_coupling_size_MHz": 3.01, "highest_NQR_line_MHz": 0.882}, "O11": {"Vzz_1e21_V_per_m2": 4.32, "asymmetry": 0.65, "isotope": "17O", "quadrupole_coupling_size_MHz": 2.67, "highest_NQR_line_MHz": 0.749}, "O12": {"Vzz_1e21_V_per_m2": 4.56, "asymmetry": 0.65, "isotope": "17O", "quadrupole_coupling_size_MHz": 2.82, "highest_NQR_line_MHz": 0.791}}}, "structure": {"cell": {"a": 5.51, "b": 5.565, "c": 9.524, "alpha": 74.13, "beta": 74.12, "gamma": 60.84}, "sites": [["Sr", "1a", 0, 0, 0], ["Sr", "1a", 0.48, 0.5223, 0.5074], ["La", "1a", 0.2245, 0.2864, 0.2574], ["La", "1a", 0.7437, 0.7652, 0.7489], ["Mn", "1a", 0.1121, 0.1421, 0.6286], ["Mn", "1a", 0.6139, 0.6399, 0.1277], ["Ti", "1a", 0.3683, 0.3757, 0.8817], ["Ti", "1a", 0.8541, 0.9074, 0.3762], ["O", "1a", 0.0079, 0.5422, 0.4854], ["O", "1a", 0.0327, 0.4214, 0.0088], ["O", "1a", 0.2063, 0.7344, 0.7673], ["O", "1a", 0.1993, 0.8706, 0.2539], ["O", "1a", 0.3062, 0.2161, 0.7406], ["O", "1a", 0.4576, 0.5111, 0.0215], ["O", "1a", 0.4634, 0.987, 0.4959], ["O", "1a", 0.5641, 0.9666, 0.9779], ["O", "1a", 0.6622, 0.3074, 0.2726], ["O", "1a", 0.7587, 0.3141, 0.7579], ["O", "1a", 0.7765, 0.7592, 0.2369], ["O", "1a", 0.923, 0.0478, 0.5225]], "relaxed_in": "r²SCAN+U (U = 1.7 eV on Mn and 1.4 eV on Ti)", "starting_structure": "a calculated one from the Alexandria database"}, "ground_state": {"method": "r²SCAN+U", "program": "dft", "energy_above_hull_meV_per_atom": 22, "magnetic_order": "antiferromagnetic"}, "notes_on_the_results": {"notes": ["By Löwdin's projections, Mn1's d orbitals hold 5.04 electrons, and dxy + dx²−y² − (dxz + dyz)/2 − dz² is −0.41, with z along the axis of Vzz; Mn2's d orbitals hold 5.03 electrons, and dxy + dx²−y² − (dxz + dyz)/2 − dz² is −0.41, with z along the axis of Vzz. These counts move charge from anions to cations, so they compare only between sites with like neighbours, and to about 0.03 electron. A positive imbalance makes Vzz more positive, but uneven p orbitals, which aren't counted, often outweigh it.", "Where the asymmetry is near 1, Vzz's sign and axis say little.", "The remaining notes are on the crystal's structure and ground state.", "Another structure of this formula, one from the Materials Project in space group P2/c, lies 12 meV per atom below the crystal.", "The electrons with a U may settle in several states, and this is the lowest that a search found in this cell."]}, "run_times": {"this_property": ["r²SCAN+U single point with electric field gradients (40 atoms, 84 k-points, spin-polarised): 4.0 min on 16 vCPUs (AMD EPYC).", "r²SCAN+U single point (40 atoms, 84 k-points, spin-polarised): 4.4 min on 16 vCPUs (AMD EPYC).", "Together these used 2.2 vCPU-hours."]}}